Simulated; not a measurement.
{"formula": "AgAuAl2Te4", "space_group": "I-42m", "property": "Bader charges", "method": {"name": "r²SCAN+rVV10, with Bader's analysis of the density", "program": "our DFT code", "known_error": "In our tests on over 100 crystals, our DFT code's and VASP's mean charges of an element differed by 0.01 e in the median, and by about 0.3 e at most, in perchlorates, where our DFT code's match a calculation with all the electrons."}, "notes": ["A Bader charge is not an oxidation state: in a salt it's usually smaller, and in an alloy it also counts how the atoms share the space.", "Our own script averages the atoms' charges, and gives any maximum of the density on a bond between two like atoms of a non-metal or metalloid to those atoms.", "The values leave out spin–orbit coupling.", "The remaining notes are on the crystal's structure and ground state.", "r²SCAN+rVV10 puts Cu's and Ag's filled d levels too high, so such a compound's gap is typically 0.6 to 1.1 eV too narrow, and can close.", "With spin–orbit coupling a gap in r²SCAN+rVV10 is usually too narrow, so it needn't be nearer the real one than the gap without."], "values": {"mean_charges_e": {"Ag": 0.13, "Au": -0.24, "Al": 1.96, "Te": -0.96}, "mean_basin_volumes_Å3": {"Ag": 24.4, "Au": 28.9, "Al": 9.0, "Te": 42.0}}, "structure": {"cell": {"a": 6.105, "c": 12.846}, "sites": [["Ag", "2a", 0, 0, 0], ["Au", "2b", 0, 0, 0.5], ["Al", "4d", 0, 0.5, 0.25], ["Te", "8i", 0.2482, 0.2482, 0.3694]], "relaxed_in": "r²SCAN+rVV10", "starting_structure": "a calculated one from the Alexandria database"}, "ground_state": {"method": "r²SCAN+rVV10", "program": "our DFT code", "energy_above_hull_meV_per_atom": 53, "magnetic_order": "none"}, "run_times": {"this_property": ["Our DFT code, r²SCAN+rVV10 single point with Bader charges (8 atoms, 144 k-points): 18 s on 4 vCPUs (AMD EPYC)."]}}